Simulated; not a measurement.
{"formula": "Ti2TaMo2", "space_group": "R-3m", "property": "phonon-limited electrical resistivity", "method": {"name": "An attempt at harmonic phonons and their coupling to each spin's electrons by linear response in PBEsol, without spin–orbit coupling", "program": "dft", "known_error": "It leaves out magnons and disorder of the spins, and in our tests it gave 0.24 to 0.79 times the measured resistivities of seven magnets that are ordered at 300 K, and Fe's current a polarisation of 21%, against 77% measured in a film (arXiv:2412.20531)."}, "notes": ["It's in PBEsol since we don't run r²SCAN's linear response on magnets."], "caution": "The crystal's structure or ground state is in some doubt; see the notes after the results.", "values": {"resistivity_300K_microohm_cm": null}, "structure": {"cell": {"a": 4.505, "c": 14.006}, "sites": [["Ti", "6c", 0, 0, 0.2107], ["Ta", "3a", 0, 0, 0], ["Mo", "6c", 0, 0, 0.407]], "relaxed_in": "r²SCAN", "starting_structure": "a calculated one from the Alexandria database"}, "ground_state": {"method": "r²SCAN", "program": "dft", "energy_above_hull_meV_per_atom": 0, "magnetic_order": "ferromagnetic", "kind_of_order_is_decided_in_this_method": false}, "notes_on_the_results": {"notes": ["No value is given. PBEsol loses its moments, so the response would be of another state than the ground state's. Either state may be the real one.", "The remaining notes are on the crystal's structure and ground state.", "The magnetic order is undecided, since the lowest states are too close to rank with confidence. DFT often gives a metal weak moments that the real one lacks, so this one's may not be real."]}, "run_times": {"this_property": ["PBEsol single point, 3 runs (5 atoms): from 5 s (100 k-points, spin-polarised) to 15 s (11×11×11 k-mesh, spin-polarised) on 4 vCPUs (Intel Xeon), summing to 32 s.", "PBEsol relaxation (5 atoms, 448 k-points, 7 steps): 9 s on 4 vCPUs (Intel Xeon).", "Together these used 2.7 vCPU-minutes."]}}